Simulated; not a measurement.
{"material": "HfN on InGaP₂(110)", "family": "semiconductors under one contact", "design": {"semiconductor": "InGaP2", "face": "(110)", "contact": "HfN"}, "name": "HfN on InGaP₂(110)", "semiconductor": "InGaP2", "semiconductor_face": "(110)", "contact": "HfN", "contact_structure": "rock salt", "contact_space_group": "Fm-3m", "spin": "none, so any magnetic order is left out", "terminating_element": null, "segregated_element": null, "method": "Periodic cells of alternating semiconductor and contact, each with two interfaces and its own orientation of the contact, which takes the strain. The learned potential PET-MAD chose each cell's endings and arrangement. Our DFT code then relaxed all but the semiconductor's middle in r²SCAN (PAW, 480 eV). A barrier joins r²SCAN's Fermi level to the bulk's HSE06 band edges through the electrostatic potential in that middle, with spin–orbit coupling in the valence edge. It and the interface energy are means of the cell's two interfaces. The interface energy is against the bulk semiconductor and the strained contact, whose strain energy is the learned potential's, at the chemical potentials given, which are in the middle of any range that is left free, and against the pure element for any added atoms. That with no reservoir has each cell at the potentials that favour it least, of those that the two crystals allow with the difference between the two mixed elements held as given. A relaxation has settled once its forces are under 0.12 eV/Å and the next step promises under 0.03 eV, or once they are under 0.35 eV/Å and two steps have gained under 0.03 eV.", "check_against_measurements": {"summary": "The calculated electron barriers were compared with 84 published values, for cleanly laid metals and a few silicides on 16 semiconductors, and their difference between two semiconductors under one contact was 0.42 eV off (root mean square), or 0.38 eV without two partly finished cases. Diamond, SiC, GaN and ZnO were then set aside, as their barriers had been 0.6 to 1.2 eV off in separate checks of changing the contact, and on the other eleven it was 0.30 eV off, against 0.58 eV for predicting none, with barriers that were 0.16 eV too low on average, and nearly 0.4 eV on ZnS, ZnTe and CdTe. The difference between two contacts on one III–V crystal was worse than predicting none, and so was that between two nitrides or other such compounds on Si or Ge. On Ge, counting a later comparison, six of the seven contacts that were calculated under 0.35 eV measure 0.49 to 0.60. The ordered alloys, InAs, GaSb, AlSb, AlP, BP, BAs, BeTe, CdSe, the polar faces of CdS, compound contacts on any of these but Si and Ge, hole barriers, interface energies and the effect of changing the face are unchecked.", "properties": {"electron barrier": {"bar": "missed, with an error in a change of 0.42 eV, against a bar of 0.40 and 1.50 for predicting no change, once two partly finished cases are counted", "least_change_taken_as_resolved": "0.45 eV"}}, "failed": {"a barrier's change between two contacts on one III–V crystal": "an error in a change of 0.22 eV, against a bar of 0.40 and 0.17 for predicting no change", "a barrier's change between two nitrides or other such compounds on Si or Ge": "an error in a change of 0.36 eV, against a bar of 0.40 and 0.26 for predicting no change"}}, "notes": ["every interface is clean and at 0 K; the search lets the outer 3 to 4 Å of each crystal mix, which for a reactive metal can take up most or all of the contact, as that may be only 11 Å thick", "the search is short and can miss the lowest arrangement, and the barriers have no image lowering or band bending", "the k-mesh is shifted to leave out the zone's centre, so states at a band's very edge aren't sampled; a negative barrier means that the Fermi level lies in the band, and its size is rough", "VASP supplied the band edges' small steps from the k-mesh to the true extrema, and the spin–orbit shift", "the two mixed elements' chemical potentials differ as the energies of formation of InP and GaP do, or as nearly as the contact allows", "InGaP₂ is an ordered crystal, which stands for the alloy with equal parts"], "caution": "Some of these results are doubtful; see the notes after them.", "electron_barrier_eV": 0.79, "hole_barrier_eV": 0.94, "hse06_band_gap_eV": 1.73, "interface_energy_J_per_m2": 1.28, "interface_energy_with_no_reservoir_J_per_m2": 1.68, "values_are": "means over the cells", "cells_without_a_result": 0, "barrier_standard_error_eV": 0.16, "barrier_standard_error_is": "from these cells' scatter", "chemical_potentials_against_the_elements_eV": {"In": -0.35, "Ga": -0.64, "P": -0.35, "Hf": -1.88, "N": -1.88}, "cells": [{"contact_face": "(100)", "contact_strains_percent": [2.5, -3.1], "area_angstrom2": 91.5, "formula": "Ga24Hf54In28N54P52", "electron_barrier_eV": 1.18, "hole_barrier_eV": 0.56, "interface_energy_J_per_m2": 1.13, "k_mesh": [4, 4, 1], "largest_force_eV_per_angstrom": 0.08, "relaxation_settled": true, "thickest_mixed_layer_angstrom": 0.0, "contact_atoms": 108, "contact_atoms_over_3.6_angstrom_from_the_semiconductors": 75, "structure_from_the_learned_potential": {"lattice_angstrom": [[8.004, 5.714, 0.0], [-8.004, 5.714, 0.0], [-4.487, 2.187, 40.999]], "species": ["N", "N", "N", "N", "N", "N", "N", "Hf", "Hf", "N", "Hf", "N", "Hf", "Hf", "Hf", "Hf", "Hf", "Hf", "N", "Hf", "N", "N", "Hf", "N", "N", "Hf", "N", "N", "N", "N", "Hf", "Hf", "Hf", "Hf", "Hf", "Hf", "P", "In", "In", "In", "P", "In", "P", "P", "P", "P", "P", "P", "Ga", "Ga", "Ga", "Ga", "In", "In", "In", "In", "P", "P", "P", "P", "Ga", "P", "Ga", "P", "Ga", "P", "Ga", "P", "P", "In", "P", "In", "P", "In", "P", "In", "Ga", "P", "Ga", "P", "Ga", "P", "Ga", "P", "P", "In", "P", "In", "P", "In", "P", "In", "Ga", "P", "Ga", "P", "Ga", "P", "Ga", "P", "P", "In", "P", "In", "P", "In", "P", "In", "Ga", "P", "Ga", "P", "Ga", "P", "Ga", "P", "P", "P", "P", "P", "In", "In", "In", "In", "Ga", "Ga", "Ga", "Ga", "P", "P", "P", "P", "P", "P", "In", "P", "In", "In", "In", "P", "Hf", "Hf", "Hf", "Hf", "Hf", "Hf", "N", "N", "N", "N", "Hf", "N", "N", "Hf", "N", "N", "N", "Hf", "Hf", "Hf", "Hf", "Hf", "N", "Hf", "Hf", "Hf", "N", "Hf", "Hf", "N", "N", "N", "N", "N", "N", "N", "N", "N", "N", "N", "N", "N", "N", "N", "N", "Hf", "Hf", "Hf", "Hf", "Hf", "Hf", "Hf", "Hf", "Hf", "N", "N", "N", "N", "N", "N", "N", "N", "N", "Hf", "Hf", "Hf", "Hf", "Hf", "Hf", "Hf", "Hf", "Hf"], "cartesian_positions_angstrom": [[-3.11, 5.962, -16.976], [4.004, 4.69, -17.028], [-0.431, 4.056, -17.012], [2.221, 2.157, -17.075], [-1.339, 8.493, -17.037], [5.789, 7.243, -17.038], [0.442, 11.039, -17.018], [0.9, 8.826, -17.12], [6.216, 5.011, -17.125], [3.123, 9.134, -16.988], [-5.33, 5.629, -17.111], [1.343, 6.606, -16.976], [0.001, 1.841, -17.114], [-3.559, 8.178, -17.113], [1.781, 4.386, -17.108], [3.567, 6.914, -17.098], [-2.656, 3.757, -17.106], [-0.892, 6.258, -17.086], [0.853, 8.849, -14.95], [2.236, 2.102, -14.881], [-2.641, 3.785, -14.949], [-3.591, 8.179, -14.926], [-1.317, 8.491, -14.85], [1.79, 4.409, -14.923], [0.022, 1.808, -14.903], [5.801, 7.212, -14.842], [6.2, 5.018, -14.903], [-5.361, 5.649, -14.891], [3.61, 6.878, -14.884], [-0.868, 6.257, -14.877], [1.356, 6.611, -14.762], [3.15, 9.16, -14.688], [0.417, 11.02, -14.688], [3.998, 4.688, -14.612], [-0.41, 4.055, -14.54], [-3.113, 5.944, -14.603], [-3.866, 4.557, -12.185], [-1.993, 2.778, -12.068], [1.997, 8.475, -12.048], [2.031, 2.823, -12.008], [0.081, 10.202, -12.073], [-1.982, 8.551, -11.969], [0.05, 4.47, -11.997], [4.029, 4.467, -11.973], [-6.008, 7.017, -9.995], [-2.019, 7.011, -9.988], [2.017, 7.044, -9.981], [6.024, 7.047, -9.996], [-4.036, 5.696, -10.073], [-0.002, 11.427, -10.036], [-0.011, 5.733, -10.0], [4.025, 5.748, -9.997], [2.016, 2.861, -8.008], [-2.002, 8.58, -7.999], [-1.994, 2.874, -8.002], [2.001, 8.597, -7.988], [-3.996, 4.418, -8.028], [-0.006, 10.132, -8.009], [0.015, 4.416, -8.001], [4.008, 4.423, -8.002], [-4.002, 5.714, -6.003], [2.001, 7.021, -6.003], [8.004, 5.714, -6.003], [-2.001, 7.021, -6.003], [0.0, 5.714, -6.003], [6.003, 7.021, -6.003], [4.002, 5.714, -6.003], [-6.003, 7.021, -6.003], [-4.002, 4.406, -4.002], [2.001, 8.57, -4.002], [0.0, 10.119, -4.002], [-2.001, 8.57, -4.002], [0.0, 4.406, -4.002], [-2.001, 2.857, -4.002], [4.002, 4.406, -4.002], [2.001, 2.857, -4.002], [-4.002, 5.714, -2.001], [2.001, 7.021, -2.001], [8.004, 5.714, -2.001], [-2.001, 7.021, -2.001], [0.0, 5.714, -2.001], [6.003, 7.021, -2.001], [4.002, 5.714, -2.001], [-6.003, 7.021, -2.001], [-4.002, 4.406, 0.0], [2.001, 8.57, 0.0], [0.0, 10.119, 0.0], [-2.001, 8.57, 0.0], [0.0, 4.406, 0.0], [-2.001, 2.857, 0.0], [4.002, 4.406, 0.0], [2.001, 2.857, 0.0], [-4.002, 5.714, 2.001], [2.001, 7.021, 2.001], [8.004, 5.714, 2.001], [-2.001, 7.021, 2.001], [0.0, 5.714, 2.001], [6.003, 7.021, 2.001], [4.002, 5.714, 2.001], [-6.003, 7.021, 2.001], [-4.002, 4.406, 4.002], [2.001, 8.57, 4.002], [0.0, 10.119, 4.002], [-2.001, 8.57, 4.002], [0.0, 4.406, 4.002], [-2.001, 2.857, 4.002], [4.002, 4.406, 4.002], [2.001, 2.857, 4.002], [-4.002, 5.714, 6.003], [2.001, 7.021, 6.003], [8.004, 5.714, 6.003], [-2.001, 7.021, 6.003], [0.0, 5.714, 6.003], [6.003, 7.021, 6.003], [4.002, 5.714, 6.003], [-6.003, 7.021, 6.003], [-0.0, 4.419, 7.998], [-3.999, 4.412, 8.0], [3.99, 4.415, 8.006], [-0.003, 10.13, 8.027], [-2.009, 8.594, 7.99], [1.998, 8.583, 8.004], [1.992, 2.861, 8.003], [-1.995, 2.86, 8.01], [0.01, 5.735, 10.002], [-4.027, 5.721, 10.004], [3.985, 5.707, 10.036], [-0.051, 11.402, 10.075], [2.007, 7.041, 9.996], [-6.035, 6.999, 9.986], [-1.999, 7.031, 9.975], [5.982, 7.009, 9.988], [0.009, 4.45, 11.971], [-3.958, 4.462, 12.0], [2.005, 2.83, 11.964], [4.066, 4.481, 12.068], [-1.986, 2.803, 12.01], [-2.03, 8.464, 12.036], [1.991, 8.486, 12.064], [0.116, 10.26, 12.184], [-7.161, 5.911, 14.613], [-4.453, 4.021, 14.548], [-0.044, 4.655, 14.621], [4.377, 5.272, 14.695], [-0.899, 9.123, 14.699], [-2.691, 6.58, 14.756], [-4.917, 6.224, 14.876], [-0.435, 6.844, 14.878], [6.602, 5.613, 14.894], [2.159, 4.983, 14.9], [1.757, 7.184, 14.837], [3.984, 7.485, 14.9], [-2.252, 4.37, 14.917], [2.638, 2.74, 14.857], [1.314, 9.461, 14.947], [0.373, 2.425, 14.923], [-3.193, 8.812, 14.95], [-1.811, 2.069, 14.879], [-4.935, 6.224, 17.09], [1.304, 9.434, 17.107], [-0.478, 6.879, 17.097], [-2.263, 4.349, 17.102], [-2.701, 6.57, 16.975], [3.962, 7.518, 17.114], [0.401, 2.428, 17.116], [6.633, 5.595, 17.117], [-0.923, 9.098, 16.993], [2.173, 4.976, 17.125], [-3.146, 8.789, 17.125], [4.402, 5.288, 17.021], [1.745, 7.208, 17.036], [2.62, 2.744, 17.046], [-4.475, 4.02, 17.005], [-1.823, 2.12, 17.078], [-0.039, 4.654, 17.021], [-7.154, 5.925, 16.98], [0.407, 2.436, 19.403], [2.186, 4.972, 19.4], [3.965, 7.515, 19.396], [-4.926, 6.241, 19.384], [-3.15, 8.784, 19.412], [6.635, 5.606, 19.402], [-2.26, 4.339, 19.384], [-0.481, 6.878, 19.384], [1.299, 9.42, 19.394], [-2.703, 6.565, 19.343], [-0.928, 9.102, 19.355], [-7.15, 5.926, 19.359], [-0.039, 4.66, 19.364], [1.741, 7.198, 19.353], [-4.484, 4.028, 19.364], [2.628, 2.748, 19.36], [4.409, 5.29, 19.361], [-1.817, 2.116, 19.364], [2.633, 2.75, 21.617], [4.409, 5.293, 21.6], [-1.815, 2.117, 21.613], [-2.705, 6.562, 21.597], [-0.925, 9.1, 21.606], [-7.15, 5.928, 21.601], [-0.038, 4.658, 21.605], [1.741, 7.196, 21.6], [-4.483, 4.024, 21.604], [-0.484, 6.885, 21.627], [1.296, 9.422, 21.645], [-4.929, 6.25, 21.628], [2.183, 4.971, 21.648], [3.964, 7.514, 21.642], [-2.262, 4.342, 21.639], [-3.148, 8.786, 21.657], [6.632, 5.61, 21.648], [0.41, 2.434, 21.644]]}, "structure_relaxed_in_r2scan": {"lattice_angstrom": [[8.004, 5.714, 0.0], [-8.004, 5.714, 0.0], [-4.496, 2.176, 41.052]], "species": ["N", "N", "N", "N", "N", "N", "N", "Hf", "Hf", "N", "Hf", "N", "Hf", "Hf", "Hf", "Hf", "Hf", "Hf", "N", "Hf", "N", "N", "Hf", "N", "N", "Hf", "N", "N", "N", "N", "Hf", "Hf", "Hf", "Hf", "Hf", "Hf", "P", "In", "In", "In", "P", "In", "P", "P", "P", "P", "P", "P", "Ga", "Ga", "Ga", "Ga", "In", "In", "In", "In", "P", "P", "P", "P", "Ga", "P", "Ga", "P", "Ga", "P", "Ga", "P", "P", "In", "P", "In", "P", "In", "P", "In", "Ga", "P", "Ga", "P", "Ga", "P", "Ga", "P", "P", "In", "P", "In", "P", "In", "P", "In", "Ga", "P", "Ga", "P", "Ga", "P", "Ga", "P", "P", "In", "P", "In", "P", "In", "P", "In", "Ga", "P", "Ga", "P", "Ga", "P", "Ga", "P", "P", "P", "P", "P", "In", "In", "In", "In", "Ga", "Ga", "Ga", "Ga", "P", "P", "P", "P", "P", "P", "In", "P", "In", "In", "In", "P", "Hf", "Hf", "Hf", "Hf", "Hf", "Hf", "N", "N", "N", "N", "Hf", "N", "N", "Hf", "N", "N", "N", "Hf", "Hf", "Hf", "Hf", "Hf", "N", "Hf", "Hf", "Hf", "N", "Hf", "Hf", "N", "N", "N", "N", "N", "N", "N", "N", "N", "N", "N", "N", "N", "N", "N", "N", "Hf", "Hf", "Hf", "Hf", "Hf", "Hf", "Hf", "Hf", "Hf", "N", "N", "N", "N", "N", "N", "N", "N", "N", "Hf", "Hf", "Hf", "Hf", "Hf", "Hf", "Hf", "Hf", "Hf"], "cartesian_positions_angstrom": [[-3.096, 5.986, -17.068], [4.008, 4.711, -17.079], [-0.424, 4.074, -17.102], [2.233, 2.168, -17.09], [-1.319, 8.492, -17.052], [5.795, 7.27, -17.05], [0.451, 11.06, -17.041], [0.911, 8.868, -17.124], [6.227, 5.026, -17.13], [3.146, 9.142, -17.017], [-5.309, 5.662, -17.116], [1.353, 6.632, -17.0], [0.014, 1.837, -17.133], [-3.548, 8.203, -17.132], [1.789, 4.385, -17.11], [3.589, 6.91, -17.104], [-2.64, 3.777, -17.083], [-0.876, 6.278, -17.081], [0.86, 8.874, -14.964], [2.238, 2.125, -14.902], [-2.615, 3.828, -14.961], [-3.593, 8.205, -14.956], [-1.33, 8.52, -14.835], [1.799, 4.424, -14.925], [0.028, 1.833, -14.936], [5.822, 7.231, -14.842], [6.2, 5.034, -14.886], [-5.348, 5.664, -14.889], [3.629, 6.882, -14.886], [-0.86, 6.248, -14.891], [1.382, 6.641, -14.773], [3.143, 9.178, -14.658], [0.444, 11.016, -14.601], [4.012, 4.696, -14.544], [-0.397, 4.067, -14.455], [-3.1, 5.973, -14.428], [-3.884, 4.553, -12.209], [-2.0, 2.743, -12.083], [1.949, 8.413, -12.069], [2.027, 2.746, -12.058], [0.017, 10.142, -12.106], [-2.077, 8.355, -12.034], [0.04, 4.46, -11.98], [4.022, 4.45, -11.974], [-6.019, 6.992, -10.003], [-2.028, 6.986, -9.944], [2.01, 7.023, -9.974], [6.016, 7.029, -9.999], [-4.037, 5.677, -10.052], [-0.014, 11.398, -10.054], [-0.009, 5.729, -9.968], [4.021, 5.732, -9.985], [2.005, 2.844, -8.017], [-2.011, 8.584, -7.988], [-1.996, 2.863, -8.004], [1.992, 8.588, -7.989], [-4.004, 4.402, -8.02], [-0.011, 10.126, -8.019], [0.01, 4.401, -7.993], [3.995, 4.41, -8.0], [-4.002, 5.714, -6.003], [2.001, 7.021, -6.003], [8.004, 5.714, -6.003], [-2.001, 7.021, -6.003], [0.0, 5.714, -6.003], [6.003, 7.021, -6.003], [4.002, 5.714, -6.003], [-6.003, 7.021, -6.003], [-4.002, 4.406, -4.002], [2.001, 8.57, -4.002], [0.0, 10.119, -4.002], [-2.001, 8.57, -4.002], [0.0, 4.406, -4.002], [-2.001, 2.857, -4.002], [4.002, 4.406, -4.002], [2.001, 2.857, -4.002], [-4.002, 5.714, -2.001], [2.001, 7.021, -2.001], [8.004, 5.714, -2.001], [-2.001, 7.021, -2.001], [0.0, 5.714, -2.001], [6.003, 7.021, -2.001], [4.002, 5.714, -2.001], [-6.003, 7.021, -2.001], [-4.002, 4.406, 0.0], [2.001, 8.57, 0.0], [0.0, 10.119, 0.0], [-2.001, 8.57, 0.0], [0.0, 4.406, 0.0], [-2.001, 2.857, 0.0], [4.002, 4.406, 0.0], [2.001, 2.857, 0.0], [-4.002, 5.714, 2.001], [2.001, 7.021, 2.001], [8.004, 5.714, 2.001], [-2.001, 7.021, 2.001], [0.0, 5.714, 2.001], [6.003, 7.021, 2.001], [4.002, 5.714, 2.001], [-6.003, 7.021, 2.001], [-4.002, 4.406, 4.002], [2.001, 8.57, 4.002], [0.0, 10.119, 4.002], [-2.001, 8.57, 4.002], [0.0, 4.406, 4.002], [-2.001, 2.857, 4.002], [4.002, 4.406, 4.002], [2.001, 2.857, 4.002], [-4.002, 5.714, 6.003], [2.001, 7.021, 6.003], [8.004, 5.714, 6.003], [-2.001, 7.021, 6.003], [0.0, 5.714, 6.003], [6.003, 7.021, 6.003], [4.002, 5.714, 6.003], [-6.003, 7.021, 6.003], [-0.006, 4.411, 7.997], [-3.994, 4.401, 7.994], [3.989, 4.412, 8.014], [-0.005, 10.115, 8.018], [-2.013, 8.588, 7.987], [2.003, 8.58, 8.0], [1.99, 2.868, 7.989], [-1.996, 2.848, 8.013], [0.017, 5.736, 9.979], [-4.018, 5.724, 9.973], [3.994, 5.693, 10.039], [-0.039, 11.391, 10.047], [2.014, 7.03, 9.993], [-6.035, 6.985, 9.945], [-1.998, 7.018, 9.969], [5.989, 6.999, 9.999], [0.013, 4.455, 11.966], [-3.964, 4.47, 11.999], [1.927, 2.655, 12.026], [4.009, 4.433, 12.076], [-1.979, 2.754, 12.055], [-2.068, 8.412, 12.058], [1.997, 8.453, 12.078], [0.098, 10.247, 12.194], [-7.15, 5.929, 14.41], [-4.449, 4.026, 14.472], [-0.031, 4.655, 14.535], [4.395, 5.264, 14.58], [-0.903, 9.137, 14.669], [-2.667, 6.591, 14.742], [-4.914, 6.212, 14.891], [-0.42, 6.836, 14.875], [6.617, 5.622, 14.885], [2.165, 4.988, 14.877], [1.776, 7.19, 14.832], [3.99, 7.494, 14.919], [-2.24, 4.381, 14.915], [2.624, 2.752, 14.841], [1.332, 9.501, 14.954], [0.37, 2.439, 14.947], [-3.196, 8.833, 14.953], [-1.806, 2.074, 14.893], [-4.926, 6.235, 17.09], [1.312, 9.445, 17.071], [-0.462, 6.876, 17.098], [-2.251, 4.341, 17.086], [-2.696, 6.586, 16.986], [3.971, 7.516, 17.122], [0.407, 2.444, 17.121], [6.651, 5.609, 17.121], [-0.908, 9.1, 17.002], [2.188, 4.975, 17.119], [-3.139, 8.815, 17.107], [4.41, 5.302, 17.044], [1.75, 7.224, 17.04], [2.633, 2.74, 17.051], [-4.468, 4.026, 17.069], [-1.814, 2.126, 17.085], [-0.032, 4.665, 17.059], [-7.147, 5.944, 17.07], [0.419, 2.433, 19.412], [2.193, 4.98, 19.424], [3.967, 7.521, 19.414], [-4.924, 6.242, 19.391], [-3.14, 8.785, 19.423], [6.643, 5.611, 19.422], [-2.256, 4.349, 19.402], [-0.479, 6.882, 19.395], [1.307, 9.429, 19.403], [-2.697, 6.571, 19.348], [-0.924, 9.118, 19.354], [-7.146, 5.923, 19.395], [-0.028, 4.659, 19.388], [1.746, 7.2, 19.34], [-4.472, 4.025, 19.396], [2.636, 2.767, 19.341], [4.416, 5.289, 19.386], [-1.812, 2.115, 19.352], [2.637, 2.752, 21.638], [4.419, 5.289, 21.635], [-1.803, 2.118, 21.624], [-2.702, 6.568, 21.622], [-0.924, 9.105, 21.634], [-7.143, 5.936, 21.661], [-0.032, 4.658, 21.627], [1.746, 7.199, 21.61], [-4.485, 4.039, 21.631], [-0.474, 6.884, 21.643], [1.3, 9.411, 21.704], [-4.919, 6.259, 21.635], [2.189, 4.989, 21.697], [3.973, 7.506, 21.67], [-2.256, 4.336, 21.698], [-3.144, 8.793, 21.702], [6.636, 5.623, 21.678], [0.416, 2.441, 21.656]]}}, {"contact_face": "(111)", "contact_strains_percent": [3.1, 0.1], "area_angstrom2": 91.5, "formula": "Ga32Hf50In28N54P60", "electron_barrier_eV": 0.45, "hole_barrier_eV": 1.28, "interface_energy_J_per_m2": 1.51, "rough_electron_barriers_at_the_semiconductors_upper_and_lower_faces_from_the_field_in_its_middle_eV": [0.65, 0.24], "k_mesh": [6, 2, 1], "largest_force_eV_per_angstrom": 0.111, "relaxation_settled": true, "thickest_mixed_layer_angstrom": 0.0, "contact_atoms": 104, "contact_atoms_over_3.6_angstrom_from_the_semiconductors": 68, "structure_from_the_learned_potential": {"lattice_angstrom": [[0.0, 5.714, 0.0], [-16.008, 0.0, 0.0], [-6.391, -1.925, 43.162]], "species": ["N", "N", "N", "N", "N", "N", "N", "N", "N", "N", "Hf", "Hf", "Hf", "Hf", "Hf", "Hf", "Hf", "Hf", "Hf", "Hf", "N", "N", "N", "N", "N", "N", "N", "P", "P", "P", "Ga", "Ga", "Ga", "P", "Ga", "In", "In", "P", "In", "P", "In", "P", "P", "P", "P", "Ga", "P", "P", "Ga", "Ga", "Ga", "In", "In", "In", "In", "P", "P", "P", "P", "Ga", "P", "Ga", "P", "Ga", "P", "Ga", "P", "P", "In", "P", "In", "P", "In", "P", "In", "Ga", "P", "Ga", "P", "Ga", "P", "Ga", "P", "P", "In", "P", "In", "P", "In", "P", "In", "Ga", "P", "Ga", "P", "Ga", "P", "Ga", "P", "P", "In", "P", "In", "P", "In", "P", "In", "Ga", "P", "Ga", "P", "Ga", "P", "Ga", "P", "P", "P", "P", "P", "In", "In", "In", "In", "Ga", "Ga", "Ga", "P", "P", "Ga", "P", "P", "P", "P", "In", "P", "In", "P", "In", "In", "Ga", "Ga", "P", "Ga", "Ga", "P", "P", "P", "N", "N", "N", "N", "N", "N", "N", "Hf", "Hf", "Hf", "Hf", "Hf", "Hf", "Hf", "Hf", "Hf", "Hf", "N", "N", "N", "N", "N", "N", "N", "N", "N", "N", "Hf", "Hf", "Hf", "Hf", "Hf", "Hf", "Hf", "Hf", "Hf", "Hf", "N", "N", "N", "N", "N", "N", "N", "N", "N", "N", "Hf", "Hf", "Hf", "Hf", "Hf", "Hf", "Hf", "Hf", "Hf", "Hf", "N", "N", "N", "N", "N", "N", "N", "N", "N", "N", "Hf", "Hf", "Hf", "Hf", "Hf", "Hf", "Hf", "Hf", "Hf", "Hf"], "cartesian_positions_angstrom": [[0.013, 5.426, -17.776], [-3.181, 5.386, -17.695], [-6.393, 5.458, -17.657], [-12.799, 5.389, -17.669], [-14.416, 2.566, -17.675], [-1.577, 2.577, -17.682], [-9.616, 5.397, -17.631], [-4.779, 2.636, -17.644], [-7.978, 2.631, -17.623], [-11.223, 2.628, -17.607], [-1.571, 0.583, -16.441], [-4.786, 0.695, -16.442], [-14.41, 0.576, -16.416], [-11.211, 0.678, -16.41], [-7.998, 0.69, -16.404], [-9.623, 3.602, -16.233], [-3.155, 3.584, -16.245], [0.009, 3.267, -16.232], [-12.824, 3.562, -16.224], [-6.38, 3.586, -16.219], [-1.46, 4.483, -15.333], [-14.543, 4.478, -15.327], [-4.767, 4.567, -15.298], [-11.236, 4.525, -15.268], [-6.364, 1.655, -15.282], [-7.971, 4.546, -15.258], [-0.004, 1.391, -15.254], [-3.018, 1.608, -14.509], [-13.029, 1.602, -14.468], [-9.634, 1.497, -14.331], [0.003, 5.387, -14.204], [-11.515, 5.666, -13.726], [-4.402, 5.576, -13.664], [-6.275, 1.246, -13.633], [-8.076, 5.515, -13.582], [-2.058, 2.719, -12.308], [-13.903, 2.802, -12.303], [0.005, 4.305, -12.131], [-10.002, 2.731, -12.037], [-11.934, 4.372, -11.878], [-6.007, 2.931, -11.797], [-3.94, 4.345, -11.808], [-8.089, 4.304, -11.67], [-14.006, 1.302, -10.187], [-1.956, 1.303, -10.152], [-15.992, 5.67, -10.078], [-10.035, 1.282, -9.978], [-5.989, 1.258, -9.927], [-12.021, 5.704, -9.914], [-3.952, 5.73, -9.891], [-8.031, 5.74, -9.811], [-14.035, 2.8, -8.064], [-1.954, 2.821, -8.051], [-10.034, 2.871, -7.982], [-5.974, 2.872, -7.961], [-15.991, 4.41, -8.059], [-12.051, 4.382, -7.981], [-3.952, 4.382, -7.972], [-8.006, 4.37, -7.928], [-12.006, 0.0, -6.003], [-14.007, 1.308, -6.003], [-8.004, 0.0, -6.003], [-10.005, 1.308, -6.003], [-4.002, 0.0, -6.003], [-6.003, 1.308, -6.003], [0.0, 0.0, -6.003], [-2.001, 1.308, -6.003], [-12.006, 4.406, -4.002], [-14.007, 2.857, -4.002], [-8.004, 4.406, -4.002], [-10.005, 2.857, -4.002], [-4.002, 4.406, -4.002], [-6.003, 2.857, -4.002], [0.0, 4.406, -4.002], [-2.001, 2.857, -4.002], [-12.006, 0.0, -2.001], [-14.007, 1.308, -2.001], [-8.004, 0.0, -2.001], [-10.005, 1.308, -2.001], [-4.002, 0.0, -2.001], [-6.003, 1.308, -2.001], [0.0, 0.0, -2.001], [-2.001, 1.308, -2.001], [-12.006, 4.406, 0.0], [-14.007, 2.857, 0.0], [-8.004, 4.406, 0.0], [-10.005, 2.857, 0.0], [-4.002, 4.406, 0.0], [-6.003, 2.857, 0.0], [0.0, 4.406, 0.0], [-2.001, 2.857, 0.0], [-12.006, 0.0, 2.001], [-14.007, 1.308, 2.001], [-8.004, 0.0, 2.001], [-10.005, 1.308, 2.001], [-4.002, 0.0, 2.001], [-6.003, 1.308, 2.001], [0.0, 0.0, 2.001], [-2.001, 1.308, 2.001], [-12.006, 4.406, 4.002], [-14.007, 2.857, 4.002], [-8.004, 4.406, 4.002], [-10.005, 2.857, 4.002], [-4.002, 4.406, 4.002], [-6.003, 2.857, 4.002], [0.0, 4.406, 4.002], [-2.001, 2.857, 4.002], [-12.006, 0.0, 6.003], [-14.007, 1.308, 6.003], [-8.004, 0.0, 6.003], [-10.005, 1.308, 6.003], [-4.002, 0.0, 6.003], [-6.003, 1.308, 6.003], [0.0, 0.0, 6.003], [-2.001, 1.308, 6.003], [-8.003, 4.348, 7.938], [-12.037, 4.396, 7.981], [-3.972, 4.394, 7.984], [-0.015, 4.44, 8.044], [-10.042, 2.845, 7.993], [-5.968, 2.848, 8.006], [-14.046, 2.855, 8.028], [-1.976, 2.837, 8.038], [-7.984, 5.678, 9.858], [-12.093, 5.706, 9.953], [-3.943, 5.685, 9.96], [-10.019, 1.208, 9.956], [-5.972, 1.216, 9.982], [-0.019, 5.754, 10.052], [-14.033, 1.368, 10.085], [-2.02, 1.376, 10.121], [-7.909, 4.22, 11.721], [-12.114, 4.247, 11.857], [-10.026, 2.852, 11.849], [-3.999, 4.294, 11.926], [-5.945, 2.678, 12.016], [-0.012, 4.735, 12.189], [-14.219, 2.811, 12.286], [-1.844, 2.877, 12.306], [-0.019, 1.082, 13.47], [-7.913, 5.4, 13.663], [-9.718, 1.133, 13.698], [-11.588, 5.434, 13.732], [-4.493, 5.542, 13.806], [-6.356, 1.448, 14.32], [-3.114, 1.555, 14.56], [-12.802, 1.563, 14.606], [-9.601, 1.572, 15.332], [-8.006, 4.442, 15.349], [-15.978, 1.465, 15.363], [-4.758, 4.419, 15.372], [-11.187, 4.442, 15.39], [-1.552, 4.346, 15.48], [-14.398, 4.356, 15.489], [-7.987, 2.577, 16.35], [-15.985, 5.318, 16.32], [-1.541, 2.509, 16.338], [-14.428, 2.518, 16.34], [-11.185, 2.584, 16.371], [-4.769, 2.554, 16.356], [-3.11, 5.3, 16.379], [-12.848, 5.315, 16.384], [-6.355, 5.33, 16.396], [-9.594, 5.363, 16.435], [-6.372, 3.492, 17.687], [-4.765, 0.606, 17.719], [-9.563, 3.441, 17.702], [-7.984, 0.626, 17.724], [-3.192, 3.42, 17.723], [-12.785, 3.436, 17.753], [-11.188, 0.618, 17.757], [-1.568, 0.57, 17.784], [-15.985, 3.375, 17.779], [-14.382, 0.577, 17.789], [-15.987, 1.509, 19.085], [-14.383, 4.376, 19.086], [-3.2, 1.542, 19.036], [-1.59, 4.368, 19.076], [-6.38, 1.584, 19.001], [-4.789, 4.415, 19.038], [-9.571, 1.571, 19.048], [-7.971, 4.422, 19.038], [-12.774, 1.546, 19.058], [-11.172, 4.41, 19.069], [-14.386, 2.492, 20.328], [-12.785, 5.372, 20.316], [-1.576, 2.483, 20.323], [-15.989, 5.34, 20.329], [-4.773, 2.517, 20.303], [-3.17, 5.367, 20.315], [-7.972, 2.525, 20.303], [-6.377, 5.407, 20.297], [-11.189, 2.515, 20.316], [-9.58, 5.387, 20.314], [-1.577, 0.605, 21.635], [-15.988, 3.47, 21.639], [-4.774, 0.618, 21.602], [-3.174, 3.473, 21.616], [-7.983, 0.63, 21.597], [-6.378, 3.49, 21.588], [-11.189, 0.625, 21.619], [-9.586, 3.487, 21.603], [-14.389, 0.609, 21.638], [-12.789, 3.485, 21.629], [-15.98, 1.569, 22.934], [-14.395, 4.447, 22.939], [-3.172, 1.572, 22.91], [-1.572, 4.432, 22.93], [-6.37, 1.601, 22.884], [-4.763, 4.442, 22.906], [-9.59, 1.586, 22.901], [-7.986, 4.445, 22.894], [-12.795, 1.598, 22.918], [-11.186, 4.453, 22.911], [-3.163, 5.41, 24.203], [-1.581, 2.536, 24.217], [-6.381, 5.41, 24.119], [-4.775, 2.537, 24.153], [-9.588, 5.416, 24.174], [-7.981, 2.536, 24.141], [-12.79, 5.436, 24.186], [-11.185, 2.558, 24.181], [-15.998, 5.416, 24.238], [-14.396, 2.559, 24.214]]}, "structure_relaxed_in_r2scan": {"lattice_angstrom": [[0.0, 5.714, 0.0], [-16.008, 0.0, 0.0], [-6.388, -1.93, 43.142]], "species": ["N", "N", "N", "N", "N", "N", "N", "N", "N", "N", "Hf", "Hf", "Hf", "Hf", "Hf", "Hf", "Hf", "Hf", "Hf", "Hf", "N", "N", "N", "N", "N", "N", "N", "P", "P", "P", "Ga", "Ga", "Ga", "P", "Ga", "In", "In", "P", "In", "P", "In", "P", "P", "P", "P", "Ga", "P", "P", "Ga", "Ga", "Ga", "In", "In", "In", "In", "P", "P", "P", "P", "Ga", "P", "Ga", "P", "Ga", "P", "Ga", "P", "P", "In", "P", "In", "P", "In", "P", "In", "Ga", "P", "Ga", "P", "Ga", "P", "Ga", "P", "P", "In", "P", "In", "P", "In", "P", "In", "Ga", "P", "Ga", "P", "Ga", "P", "Ga", "P", "P", "In", "P", "In", "P", "In", "P", "In", "Ga", "P", "Ga", "P", "Ga", "P", "Ga", "P", "P", "P", "P", "P", "In", "In", "In", "In", "Ga", "Ga", "Ga", "P", "P", "Ga", "P", "P", "P", "P", "In", "P", "In", "P", "In", "In", "Ga", "Ga", "P", "Ga", "Ga", "P", "P", "P", "N", "N", "N", "N", "N", "N", "N", "Hf", "Hf", "Hf", "Hf", "Hf", "Hf", "Hf", "Hf", "Hf", "Hf", "N", "N", "N", "N", "N", "N", "N", "N", "N", "N", "Hf", "Hf", "Hf", "Hf", "Hf", "Hf", "Hf", "Hf", "Hf", "Hf", "N", "N", "N", "N", "N", "N", "N", "N", "N", "N", "Hf", "Hf", "Hf", "Hf", "Hf", "Hf", "Hf", "Hf", "Hf", "Hf", "N", "N", "N", "N", "N", "N", "N", "N", "N", "N", "Hf", "Hf", "Hf", "Hf", "Hf", "Hf", "Hf", "Hf", "Hf", "Hf"], "cartesian_positions_angstrom": [[0.017, 5.387, -17.766], [-3.191, 5.384, -17.681], [-6.39, 5.441, -17.666], [-12.799, 5.377, -17.681], [-14.426, 2.551, -17.66], [-1.565, 2.561, -17.66], [-9.614, 5.371, -17.649], [-4.795, 2.628, -17.653], [-7.973, 2.638, -17.622], [-11.212, 2.616, -17.621], [-1.582, 0.573, -16.447], [-4.8, 0.7, -16.461], [-14.398, 0.566, -16.42], [-11.199, 0.681, -16.415], [-7.989, 0.71, -16.44], [-9.609, 3.624, -16.253], [-3.163, 3.573, -16.267], [0.008, 3.259, -16.208], [-12.818, 3.566, -16.254], [-6.382, 3.597, -16.227], [-1.467, 4.472, -15.313], [-14.532, 4.468, -15.305], [-4.77, 4.56, -15.293], [-11.232, 4.512, -15.271], [-6.368, 1.668, -15.277], [-7.975, 4.538, -15.255], [-0.006, 1.398, -15.242], [-3.019, 1.618, -14.504], [-13.029, 1.611, -14.469], [-9.647, 1.472, -14.313], [-0.001, 5.371, -14.218], [-11.526, 5.648, -13.741], [-4.39, 5.558, -13.669], [-6.265, 1.212, -13.638], [-8.072, 5.506, -13.589], [-2.037, 2.727, -12.351], [-13.928, 2.819, -12.352], [-0.001, 4.334, -12.116], [-10.029, 2.72, -12.057], [-11.942, 4.379, -11.876], [-6.01, 2.917, -11.83], [-3.941, 4.325, -11.795], [-8.103, 4.28, -11.667], [-14.005, 1.328, -10.186], [-1.963, 1.32, -10.154], [-15.994, 5.69, -10.083], [-10.035, 1.282, -9.974], [-5.994, 1.253, -9.934], [-12.028, 5.711, -9.925], [-3.947, 5.725, -9.907], [-8.034, 5.726, -9.829], [-14.038, 2.805, -8.076], [-1.956, 2.822, -8.068], [-10.035, 2.87, -7.997], [-5.976, 2.862, -7.981], [-15.995, 4.42, -8.052], [-12.051, 4.388, -7.975], [-3.958, 4.384, -7.966], [-8.006, 4.369, -7.923], [-12.006, 0.0, -6.003], [-14.007, 1.308, -6.003], [-8.004, 0.0, -6.003], [-10.005, 1.308, -6.003], [-4.002, 0.0, -6.003], [-6.003, 1.308, -6.003], [0.0, 0.0, -6.003], [-2.001, 1.308, -6.003], [-12.006, 4.406, -4.002], [-14.007, 2.857, -4.002], [-8.004, 4.406, -4.002], [-10.005, 2.857, -4.002], [-4.002, 4.406, -4.002], [-6.003, 2.857, -4.002], [0.0, 4.406, -4.002], [-2.001, 2.857, -4.002], [-12.006, 0.0, -2.001], [-14.007, 1.308, -2.001], [-8.004, 0.0, -2.001], [-10.005, 1.308, -2.001], [-4.002, 0.0, -2.001], [-6.003, 1.308, -2.001], [0.0, 0.0, -2.001], [-2.001, 1.308, -2.001], [-12.006, 4.406, 0.0], [-14.007, 2.857, 0.0], [-8.004, 4.406, 0.0], [-10.005, 2.857, 0.0], [-4.002, 4.406, 0.0], [-6.003, 2.857, 0.0], [0.0, 4.406, 0.0], [-2.001, 2.857, 0.0], [-12.006, 0.0, 2.001], [-14.007, 1.308, 2.001], [-8.004, 0.0, 2.001], [-10.005, 1.308, 2.001], [-4.002, 0.0, 2.001], [-6.003, 1.308, 2.001], [0.0, 0.0, 2.001], [-2.001, 1.308, 2.001], [-12.006, 4.406, 4.002], [-14.007, 2.857, 4.002], [-8.004, 4.406, 4.002], [-10.005, 2.857, 4.002], [-4.002, 4.406, 4.002], [-6.003, 2.857, 4.002], [0.0, 4.406, 4.002], [-2.001, 2.857, 4.002], [-12.006, 0.0, 6.003], [-14.007, 1.308, 6.003], [-8.004, 0.0, 6.003], [-10.005, 1.308, 6.003], [-4.002, 0.0, 6.003], [-6.003, 1.308, 6.003], [0.0, 0.0, 6.003], [-2.001, 1.308, 6.003], [-7.999, 4.346, 7.93], [-12.036, 4.391, 7.971], [-3.964, 4.387, 7.974], [-0.009, 4.434, 8.048], [-10.038, 2.845, 8.002], [-5.963, 2.849, 8.018], [-14.044, 2.841, 8.054], [-1.968, 2.824, 8.06], [-7.978, 5.678, 9.861], [-12.079, 5.705, 9.948], [-3.942, 5.68, 9.958], [-10.01, 1.215, 9.95], [-5.967, 1.218, 9.976], [-0.009, 5.722, 10.099], [-14.026, 1.353, 10.112], [-2.009, 1.36, 10.142], [-7.899, 4.228, 11.721], [-12.09, 4.252, 11.839], [-10.008, 2.85, 11.863], [-4.019, 4.299, 11.914], [-5.949, 2.67, 12.024], [0.001, 4.681, 12.251], [-14.172, 2.804, 12.326], [-1.879, 2.886, 12.328], [-0.039, 1.111, 13.472], [-7.914, 5.424, 13.668], [-9.72, 1.128, 13.686], [-11.586, 5.449, 13.721], [-4.488, 5.558, 13.8], [-6.345, 1.472, 14.332], [-3.076, 1.564, 14.533], [-12.827, 1.588, 14.577], [-9.609, 1.574, 15.326], [-8.006, 4.458, 15.344], [-15.977, 1.478, 15.385], [-4.758, 4.442, 15.357], [-11.198, 4.473, 15.378], [-1.558, 4.363, 15.472], [-14.397, 4.373, 15.481], [-8.004, 2.578, 16.366], [-15.986, 5.319, 16.306], [-1.555, 2.533, 16.356], [-14.448, 2.546, 16.362], [-11.182, 2.609, 16.385], [-4.761, 2.564, 16.361], [-3.114, 5.3, 16.386], [-12.851, 5.33, 16.387], [-6.362, 5.331, 16.387], [-9.598, 5.373, 16.442], [-6.379, 3.526, 17.687], [-4.774, 0.631, 17.693], [-9.571, 3.483, 17.697], [-7.983, 0.655, 17.704], [-3.182, 3.454, 17.726], [-12.79, 3.452, 17.728], [-11.199, 0.643, 17.738], [-1.573, 0.595, 17.777], [-15.99, 3.424, 17.774], [-14.39, 0.614, 17.771], [-15.979, 1.526, 19.067], [-14.371, 4.404, 19.074], [-3.21, 1.557, 19.01], [-1.596, 4.395, 19.055], [-6.375, 1.602, 18.981], [-4.777, 4.439, 18.982], [-9.577, 1.604, 19.003], [-7.986, 4.453, 18.993], [-12.777, 1.568, 19.039], [-11.176, 4.442, 19.035], [-14.39, 2.486, 20.32], [-12.779, 5.399, 20.325], [-1.579, 2.489, 20.32], [-15.999, 5.357, 20.329], [-4.778, 2.52, 20.304], [-3.171, 5.378, 20.32], [-7.981, 2.527, 20.303], [-6.389, 5.41, 20.306], [-11.18, 2.531, 20.326], [-9.575, 5.392, 20.325], [-1.58, 0.622, 21.61], [-15.968, 3.502, 21.609], [-4.769, 0.616, 21.582], [-3.184, 3.481, 21.596], [-7.988, 0.633, 21.606], [-6.375, 3.47, 21.586], [-11.187, 0.629, 21.596], [-9.578, 3.494, 21.602], [-14.386, 0.624, 21.588], [-12.807, 3.496, 21.59], [-15.982, 1.571, 22.904], [-14.39, 4.462, 22.909], [-3.174, 1.567, 22.889], [-1.582, 4.434, 22.897], [-6.369, 1.589, 22.864], [-4.769, 4.445, 22.884], [-9.598, 1.58, 22.871], [-7.983, 4.439, 22.862], [-12.789, 1.602, 22.889], [-11.184, 4.452, 22.875], [-3.171, 5.38, 24.211], [-1.588, 2.517, 24.244], [-6.387, 5.391, 24.124], [-4.782, 2.507, 24.167], [-9.568, 5.398, 24.182], [-7.99, 2.514, 24.169], [-12.792, 5.412, 24.195], [-11.167, 2.535, 24.202], [-15.985, 5.396, 24.233], [-14.382, 2.527, 24.226]]}}, {"contact_face": "(110)", "contact_strains_percent": [3.1, 2.1], "area_angstrom2": 45.7, "formula": "Ga12Hf25In11N23P25", "electron_barrier_eV": 0.66, "hole_barrier_eV": 1.08, "interface_energy_J_per_m2": 1.34, "rough_electron_barriers_at_the_semiconductors_upper_and_lower_faces_from_the_field_in_its_middle_eV": [0.6, 0.71], "k_mesh": [6, 4, 1], "largest_force_eV_per_angstrom": 0.084, "relaxation_settled": true, "thickest_mixed_layer_angstrom": 0.0, "contact_atoms": 48, "contact_atoms_over_3.6_angstrom_from_the_semiconductors": 30, "structure_from_the_learned_potential": {"lattice_angstrom": [[0.0, 5.714, 0.0], [-8.004, 0.0, 0.0], [-1.886, 0.8, 37.607]], "species": ["Hf", "Hf", "Hf", "N", "N", "N", "Hf", "Hf", "Hf", "N", "N", "N", "N", "N", "Hf", "Hf", "Hf", "P", "P", "P", "Ga", "Ga", "In", "In", "P", "P", "Ga", "P", "Ga", "P", "P", "In", "P", "In", "Ga", "P", "Ga", "P", "P", "In", "P", "In", "Ga", "P", "Ga", "P", "P", "In", "P", "In", "Ga", "P", "Ga", "P", "P", "P", "In", "In", "P", "Ga", "Ga", "P", "In", "P", "P", "Hf", "Hf", "N", "N", "Hf", "Hf", "N", "Hf", "Hf", "N", "N", "N", "Hf", "N", "N", "N", "Hf", "Hf", "Hf", "N", "N", "N", "Hf", "Hf", "Hf", "N", "N", "N", "Hf", "Hf", "Hf"], "cartesian_positions_angstrom": [[-2.788, 5.273, -15.507], [-5.47, 3.356, -15.453], [-0.099, 1.448, -15.452], [-4.143, 1.433, -15.512], [-1.449, 3.358, -15.521], [-6.786, 5.257, -15.485], [-0.144, 4.309, -13.911], [-2.789, 2.421, -13.892], [-5.461, 0.451, -13.852], [-4.101, 4.301, -13.838], [-6.766, 2.392, -13.819], [-1.446, 0.552, -13.831], [-4.085, 1.419, -12.597], [-1.524, 3.428, -12.52], [-2.745, 5.27, -12.366], [-5.328, 3.13, -12.295], [-0.247, 1.651, -12.259], [-6.874, 5.114, -11.842], [-1.87, 1.048, -10.242], [-5.959, 1.673, -10.069], [-4.339, 5.455, -10.113], [-7.787, 5.858, -9.69], [-2.069, 2.744, -8.169], [-5.956, 2.927, -7.912], [-3.98, 4.444, -7.984], [-0.017, 4.34, -7.956], [-4.002, 0.0, -6.003], [-6.003, 1.308, -6.003], [0.0, 0.0, -6.003], [-2.001, 1.308, -6.003], [-4.002, 4.406, -4.002], [-6.003, 2.857, -4.002], [0.0, 4.406, -4.002], [-2.001, 2.857, -4.002], [-4.002, 0.0, -2.001], [-6.003, 1.308, -2.001], [0.0, 0.0, -2.001], [-2.001, 1.308, -2.001], [-4.002, 4.406, 0.0], [-6.003, 2.857, 0.0], [0.0, 4.406, 0.0], [-2.001, 2.857, 0.0], [-4.002, 0.0, 2.001], [-6.003, 1.308, 2.001], [0.0, 0.0, 2.001], [-2.001, 1.308, 2.001], [-4.002, 4.406, 4.002], [-6.003, 2.857, 4.002], [0.0, 4.406, 4.002], [-2.001, 2.857, 4.002], [-4.002, 0.0, 6.003], [-6.003, 1.308, 6.003], [0.0, 0.0, 6.003], [-2.001, 1.308, 6.003], [-3.983, 4.426, 8.001], [-0.028, 4.382, 8.031], [-5.978, 2.902, 7.96], [-2.046, 2.84, 8.006], [-5.932, 1.174, 9.829], [-0.104, 5.863, 9.903], [-3.854, 5.616, 10.063], [-2.049, 1.467, 10.121], [-5.948, 2.432, 11.919], [-3.591, 4.145, 12.06], [-0.417, 5.819, 12.312], [-1.992, 2.209, 12.736], [-2.013, 5.083, 14.169], [-3.238, 1.345, 14.225], [-0.764, 3.111, 14.261], [-7.306, 1.182, 14.29], [-4.73, 3.373, 14.304], [-5.996, 5.109, 14.484], [-4.617, 0.419, 15.715], [-7.396, 4.09, 15.719], [-5.989, 2.259, 15.794], [-0.666, 0.294, 15.778], [-3.347, 4.19, 15.793], [-2.002, 2.233, 15.859], [-0.656, 3.21, 17.409], [-3.352, 1.288, 17.409], [-6.005, 5.108, 17.397], [-2.008, 5.1, 17.382], [-7.34, 1.286, 17.405], [-4.674, 3.216, 17.408], [-0.665, 0.338, 18.956], [-6.012, 2.246, 18.964], [-3.336, 4.161, 18.973], [-7.344, 4.153, 18.984], [-4.672, 0.35, 18.98], [-2.005, 2.248, 18.986], [-0.666, 3.203, 20.56], [-6.008, 5.101, 20.558], [-3.33, 1.308, 20.56], [-7.353, 1.29, 20.542], [-4.677, 3.199, 20.525], [-1.999, 5.116, 20.533]]}, "structure_relaxed_in_r2scan": {"lattice_angstrom": [[0.0, 5.714, 0.0], [-8.004, 0.0, 0.0], [-1.836, 0.81, 37.63]], "species": ["Hf", "Hf", "Hf", "N", "N", "N", "Hf", "Hf", "Hf", "N", "N", "N", "N", "N", "Hf", "Hf", "Hf", "P", "P", "P", "Ga", "Ga", "In", "In", "P", "P", "Ga", "P", "Ga", "P", "P", "In", "P", "In", "Ga", "P", "Ga", "P", "P", "In", "P", "In", "Ga", "P", "Ga", "P", "P", "In", "P", "In", "Ga", "P", "Ga", "P", "P", "P", "In", "In", "P", "Ga", "Ga", "P", "In", "P", "P", "Hf", "Hf", "N", "N", "Hf", "Hf", "N", "Hf", "Hf", "N", "N", "N", "Hf", "N", "N", "N", "Hf", "Hf", "Hf", "N", "N", "N", "Hf", "Hf", "Hf", "N", "N", "N", "Hf", "Hf", "Hf"], "cartesian_positions_angstrom": [[-2.834, 5.244, -15.49], [-5.494, 3.34, -15.45], [-0.145, 1.437, -15.455], [-4.171, 1.422, -15.527], [-1.499, 3.334, -15.539], [-6.834, 5.238, -15.498], [-0.18, 4.27, -13.904], [-2.852, 2.404, -13.906], [-5.5, 0.433, -13.872], [-4.148, 4.276, -13.836], [-6.808, 2.383, -13.842], [-1.486, 0.528, -13.864], [-4.114, 1.38, -12.568], [-1.557, 3.381, -12.547], [-2.809, 5.276, -12.389], [-5.38, 3.117, -12.313], [-0.323, 1.614, -12.293], [-6.922, 5.101, -11.866], [-1.869, 1.057, -10.222], [-5.948, 1.64, -10.048], [-4.328, 5.464, -10.101], [-7.792, 5.86, -9.693], [-2.026, 2.748, -8.182], [-5.914, 2.925, -7.916], [-3.94, 4.445, -7.976], [0.02, 4.338, -7.942], [-4.002, 0.0, -6.003], [-6.003, 1.308, -6.003], [0.0, 0.0, -6.003], [-2.001, 1.308, -6.003], [-4.002, 4.406, -4.002], [-6.003, 2.857, -4.002], [0.0, 4.406, -4.002], [-2.001, 2.857, -4.002], [-4.002, 0.0, -2.001], [-6.003, 1.308, -2.001], [0.0, 0.0, -2.001], [-2.001, 1.308, -2.001], [-4.002, 4.406, 0.0], [-6.003, 2.857, 0.0], [0.0, 4.406, 0.0], [-2.001, 2.857, 0.0], [-4.002, 0.0, 2.001], [-6.003, 1.308, 2.001], [0.0, 0.0, 2.001], [-2.001, 1.308, 2.001], [-4.002, 4.406, 4.002], [-6.003, 2.857, 4.002], [0.0, 4.406, 4.002], [-2.001, 2.857, 4.002], [-4.002, 0.0, 6.003], [-6.003, 1.308, 6.003], [0.0, 0.0, 6.003], [-2.001, 1.308, 6.003], [-3.993, 4.418, 7.987], [-0.04, 4.386, 8.036], [-5.994, 2.898, 7.97], [-2.054, 2.841, 8.009], [-5.936, 1.166, 9.82], [-0.11, 5.873, 9.926], [-3.848, 5.601, 10.049], [-2.067, 1.471, 10.109], [-5.933, 2.386, 11.932], [-3.557, 4.174, 12.096], [-0.416, 5.829, 12.333], [-2.0, 2.191, 12.756], [-1.992, 5.058, 14.212], [-3.237, 1.362, 14.251], [-0.747, 3.088, 14.276], [-7.33, 1.194, 14.323], [-4.694, 3.358, 14.318], [-5.984, 5.11, 14.487], [-4.612, 0.424, 15.709], [-7.382, 4.082, 15.727], [-5.989, 2.256, 15.788], [-0.659, 0.307, 15.813], [-3.344, 4.18, 15.812], [-1.999, 2.238, 15.865], [-0.642, 3.21, 17.423], [-3.352, 1.276, 17.421], [-6.002, 5.105, 17.424], [-1.997, 5.101, 17.382], [-7.321, 1.286, 17.411], [-4.669, 3.214, 17.414], [-0.656, 0.324, 18.967], [-6.004, 2.243, 18.974], [-3.325, 4.168, 18.992], [-7.347, 4.152, 19.004], [-4.649, 0.332, 18.981], [-1.999, 2.242, 18.977], [-0.662, 3.191, 20.568], [-6.005, 5.095, 20.547], [-3.33, 1.305, 20.563], [-7.339, 1.303, 20.563], [-4.668, 3.189, 20.54], [-1.986, 5.103, 20.568]]}}, {"contact_face": "(100)", "contact_strains_percent": [2.8, -3.5], "area_angstrom2": 91.5, "formula": "Ga24Hf52In28N53P52", "electron_barrier_eV": 0.89, "hole_barrier_eV": 0.84, "interface_energy_J_per_m2": 1.13, "rough_electron_barriers_at_the_semiconductors_upper_and_lower_faces_from_the_field_in_its_middle_eV": [1.11, 0.68], "k_mesh": [4, 2, 1], "largest_force_eV_per_angstrom": 0.066, "relaxation_settled": true, "thickest_mixed_layer_angstrom": 0.2, "contact_atoms": 105, "contact_atoms_over_3.6_angstrom_from_the_semiconductors": 70, "structure_from_the_learned_potential": {"lattice_angstrom": [[4.002, 5.714, 0.0], [-12.006, 5.714, 0.0], [-1.97, 1.304, 40.972]], "species": ["N", "N", "N", "N", "N", "N", "N", "Hf", "Hf", "N", "Hf", "Hf", "Hf", "Hf", "N", "Hf", "Hf", "Hf", "N", "N", "N", "N", "Hf", "N", "Hf", "N", "N", "N", "Hf", "N", "Hf", "Hf", "Hf", "Hf", "Hf", "P", "In", "P", "In", "In", "P", "In", "P", "P", "Ga", "P", "Ga", "P", "P", "Ga", "Ga", "In", "In", "In", "In", "P", "P", "P", "P", "Ga", "P", "Ga", "P", "Ga", "P", "Ga", "P", "P", "In", "P", "In", "P", "In", "P", "In", "Ga", "P", "Ga", "P", "Ga", "P", "Ga", "P", "P", "In", "P", "In", "P", "In", "P", "In", "Ga", "P", "Ga", "P", "Ga", "P", "Ga", "P", "P", "In", "P", "In", "P", "In", "P", "In", "Ga", "P", "Ga", "P", "Ga", "P", "Ga", "P", "P", "P", "P", "P", "In", "In", "In", "In", "Ga", "Ga", "P", "Ga", "Ga", "P", "P", "P", "In", "In", "P", "In", "P", "P", "In", "Hf", "Hf", "P", "Hf", "Hf", "Hf", "Hf", "N", "N", "N", "N", "Hf", "Hf", "N", "N", "N", "N", "Hf", "Hf", "Hf", "Hf", "Hf", "N", "N", "Hf", "Hf", "N", "Hf", "N", "Hf", "N", "N", "N", "N", "N", "N", "N", "N", "N", "N", "N", "N", "N", "N", "Hf", "Hf", "Hf", "Hf", "Hf", "Hf", "Hf", "Hf", "Hf", "N", "N", "N", "N", "N", "N", "N", "N", "N", "Hf", "Hf", "Hf", "Hf", "Hf", "Hf", "Hf", "Hf", "Hf"], "cartesian_positions_angstrom": [[-2.164, 4.577, -17.19], [-5.269, 5.176, -17.135], [-11.467, 6.499, -17.176], [-7.948, 9.041, -17.058], [-1.719, 7.733, -17.098], [1.403, 7.125, -17.071], [-4.833, 8.34, -17.044], [-0.399, 5.822, -17.16], [-7.035, 3.919, -17.137], [0.965, 3.937, -17.034], [-3.918, 3.33, -17.136], [-3.498, 6.401, -17.123], [-0.802, 2.662, -17.139], [-6.605, 7.072, -17.063], [-8.407, 5.856, -16.982], [2.754, 5.251, -17.096], [-6.2, 10.328, -17.063], [-9.726, 7.774, -16.919], [-0.999, 2.912, -15.034], [-7.018, 3.863, -15.004], [-6.478, 6.822, -14.937], [-6.021, 10.11, -14.952], [-1.67, 7.657, -14.905], [-3.952, 3.346, -14.967], [1.503, 7.13, -14.856], [2.572, 5.256, -14.895], [-0.426, 5.865, -14.916], [-3.495, 6.372, -14.907], [-4.79, 8.312, -14.808], [-9.397, 7.86, -14.755], [0.755, 4.022, -14.732], [-8.416, 5.902, -14.649], [-8.02, 9.517, -14.451], [-5.287, 5.08, -14.337], [-2.237, 4.558, -14.238], [-7.864, 4.833, -12.16], [-2.037, 8.571, -12.104], [-0.247, 4.264, -12.095], [-2.289, 2.471, -12.059], [-5.685, 8.493, -12.03], [-3.943, 4.647, -12.05], [-10.074, 8.649, -11.911], [-7.888, 9.971, -11.922], [-10.044, 6.988, -10.051], [-7.925, 5.828, -10.045], [-1.958, 7.092, -10.018], [-0.067, 5.631, -10.04], [-5.911, 7.111, -9.936], [1.948, 6.897, -9.944], [-3.95, 5.795, -9.979], [-8.024, 11.366, -9.976], [-10.027, 8.555, -8.014], [-2.029, 2.834, -7.997], [-1.983, 8.607, -7.984], [-5.955, 8.634, -7.951], [-7.971, 4.478, -8.044], [-0.033, 4.373, -8.017], [-3.977, 4.428, -8.017], [-8.012, 10.095, -7.978], [-8.004, 5.714, -6.003], [-6.003, 7.021, -6.003], [-4.002, 5.714, -6.003], [-2.001, 7.021, -6.003], [4.002, 5.714, -6.003], [-10.005, 7.021, -6.003], [0.0, 5.714, -6.003], [-2.001, 1.308, -6.003], [-8.004, 4.406, -4.002], [-6.003, 8.57, -4.002], [-4.002, 4.406, -4.002], [-6.003, 2.857, -4.002], [-8.004, 10.119, -4.002], [2.001, 2.857, -4.002], [0.0, 4.406, -4.002], [-2.001, 2.857, -4.002], [-8.004, 5.714, -2.001], [-6.003, 7.021, -2.001], [-4.002, 5.714, -2.001], [-2.001, 7.021, -2.001], [4.002, 5.714, -2.001], [-10.005, 7.021, -2.001], [0.0, 5.714, -2.001], [-2.001, 1.308, -2.001], [-8.004, 4.406, 0.0], [-6.003, 8.57, 0.0], [-4.002, 4.406, 0.0], [-6.003, 2.857, 0.0], [-8.004, 10.119, 0.0], [2.001, 2.857, 0.0], [0.0, 4.406, 0.0], [-2.001, 2.857, 0.0], [-8.004, 5.714, 2.001], [-6.003, 7.021, 2.001], [-4.002, 5.714, 2.001], [-2.001, 7.021, 2.001], [4.002, 5.714, 2.001], [-10.005, 7.021, 2.001], [0.0, 5.714, 2.001], [-2.001, 1.308, 2.001], [-8.004, 4.406, 4.002], [-6.003, 8.57, 4.002], [-4.002, 4.406, 4.002], [-6.003, 2.857, 4.002], [-8.004, 10.119, 4.002], [2.001, 2.857, 4.002], [0.0, 4.406, 4.002], [-2.001, 2.857, 4.002], [-8.004, 5.714, 6.003], [-6.003, 7.021, 6.003], [-4.002, 5.714, 6.003], [-2.001, 7.021, 6.003], [4.002, 5.714, 6.003], [-10.005, 7.021, 6.003], [0.0, 5.714, 6.003], [-2.001, 1.308, 6.003], [0.024, 4.398, 7.932], [-4.037, 4.371, 7.996], [-8.002, 10.129, 8.013], [-8.0, 4.464, 8.068], [-1.999, 2.874, 8.005], [-5.979, 8.603, 7.99], [-9.999, 8.554, 8.002], [-2.031, 8.53, 8.046], [0.155, 5.48, 10.044], [-7.989, 11.487, 9.976], [-1.943, 6.793, 9.95], [-4.027, 5.626, 10.026], [-8.035, 5.876, 10.063], [-5.964, 7.074, 10.004], [-2.0, 1.334, 10.037], [-10.068, 7.172, 10.13], [1.336, 3.533, 11.681], [-2.174, 8.247, 11.952], [-4.154, 4.262, 12.011], [-6.075, 8.589, 12.026], [-8.169, 10.278, 12.083], [-8.085, 4.67, 12.085], [-1.731, 2.827, 12.1], [-6.005, 4.647, 14.064], [-8.492, 8.415, 14.174], [-0.824, 5.439, 14.26], [3.813, 5.779, 14.608], [-3.047, 4.111, 14.578], [0.401, 3.241, 14.608], [-9.0, 5.212, 14.638], [-10.262, 7.044, 14.731], [-4.237, 5.949, 14.788], [-7.263, 6.494, 14.832], [-1.231, 1.882, 14.78], [-2.396, 7.32, 14.783], [-5.472, 7.746, 14.829], [-3.724, 9.117, 14.9], [-6.792, 9.647, 14.91], [2.34, 4.277, 14.923], [-4.827, 3.067, 14.93], [-1.498, 2.036, 16.855], [-0.981, 5.268, 16.901], [-10.318, 7.127, 16.991], [2.087, 4.597, 16.993], [-4.553, 2.703, 16.994], [-2.78, 3.975, 16.889], [0.326, 3.311, 16.922], [-4.154, 5.861, 17.029], [-7.256, 6.497, 17.047], [-9.03, 5.234, 16.959], [-6.825, 9.652, 17.064], [3.878, 5.857, 16.936], [-3.67, 9.098, 17.083], [-2.351, 7.17, 16.989], [-5.475, 7.782, 17.02], [-8.569, 8.374, 17.09], [0.778, 6.504, 17.094], [-5.923, 4.634, 17.125], [-10.366, 7.149, 19.283], [-6.807, 9.682, 19.329], [-7.248, 6.507, 19.286], [-1.453, 2.066, 19.21], [2.096, 4.597, 19.274], [-4.565, 2.709, 19.273], [-0.999, 5.237, 19.238], [-3.68, 9.05, 19.329], [-4.12, 5.872, 19.268], [0.775, 6.506, 19.339], [0.314, 3.335, 19.298], [3.866, 5.881, 19.324], [-2.328, 7.13, 19.294], [-2.774, 3.968, 19.278], [-5.467, 7.778, 19.323], [-5.904, 4.608, 19.359], [-8.59, 8.413, 19.375], [-9.042, 5.254, 19.323], [3.872, 5.88, 21.612], [-8.586, 8.415, 21.645], [-9.03, 5.234, 21.571], [0.778, 6.51, 21.621], [0.325, 3.344, 21.637], [-2.344, 7.144, 21.553], [-2.782, 3.975, 21.552], [-5.468, 7.775, 21.591], [-5.903, 4.602, 21.595], [-1.004, 5.237, 21.558], [-1.442, 2.073, 21.528], [2.086, 4.618, 21.563], [-4.123, 5.874, 21.512], [-4.552, 2.688, 21.56], [-7.256, 6.51, 21.538], [-3.684, 9.04, 21.572], [-10.369, 7.159, 21.57], [-6.815, 9.687, 21.581]]}, "structure_relaxed_in_r2scan": {"lattice_angstrom": [[4.002, 5.714, 0.0], [-12.006, 5.714, 0.0], [-1.947, 1.273, 40.966]], "species": ["N", "N", "N", "N", "N", "N", "N", "Hf", "Hf", "N", "Hf", "Hf", "Hf", "Hf", "N", "Hf", "Hf", "Hf", "N", "N", "N", "N", "Hf", "N", "Hf", "N", "N", "N", "Hf", "N", "Hf", "Hf", "Hf", "Hf", "Hf", "P", "In", "P", "In", "In", "P", "In", "P", "P", "Ga", "P", "Ga", "P", "P", "Ga", "Ga", "In", "In", "In", "In", "P", "P", "P", "P", "Ga", "P", "Ga", "P", "Ga", "P", "Ga", "P", "P", "In", "P", "In", "P", "In", "P", "In", "Ga", "P", "Ga", "P", "Ga", "P", "Ga", "P", "P", "In", "P", "In", "P", "In", "P", "In", "Ga", "P", "Ga", "P", "Ga", "P", "Ga", "P", "P", "In", "P", "In", "P", "In", "P", "In", "Ga", "P", "Ga", "P", "Ga", "P", "Ga", "P", "P", "P", "P", "P", "In", "In", "In", "In", "Ga", "Ga", "P", "Ga", "Ga", "P", "P", "P", "In", "In", "P", "In", "P", "P", "In", "Hf", "Hf", "P", "Hf", "Hf", "Hf", "Hf", "N", "N", "N", "N", "Hf", "Hf", "N", "N", "N", "N", "Hf", "Hf", "Hf", "Hf", "Hf", "N", "N", "Hf", "Hf", "N", "Hf", "N", "Hf", "N", "N", "N", "N", "N", "N", "N", "N", "N", "N", "N", "N", "N", "N", "Hf", "Hf", "Hf", "Hf", "Hf", "Hf", "Hf", "Hf", "Hf", "N", "N", "N", "N", "N", "N", "N", "N", "N", "Hf", "Hf", "Hf", "Hf", "Hf", "Hf", "Hf", "Hf", "Hf"], "cartesian_positions_angstrom": [[-2.174, 4.605, -17.167], [-5.285, 5.205, -17.153], [-11.491, 6.521, -17.167], [-7.946, 9.048, -17.042], [-1.729, 7.754, -17.082], [1.379, 7.144, -17.044], [-4.83, 8.36, -17.037], [-0.406, 5.846, -17.124], [-7.041, 3.946, -17.101], [0.942, 3.972, -17.036], [-3.942, 3.351, -17.104], [-3.496, 6.435, -17.104], [-0.81, 2.665, -17.104], [-6.633, 7.128, -17.034], [-8.408, 5.87, -17.0], [2.762, 5.247, -17.08], [-6.214, 10.368, -17.034], [-9.749, 7.8, -16.94], [-1.014, 2.916, -15.003], [-7.017, 3.886, -14.999], [-6.517, 6.878, -14.941], [-6.017, 10.133, -14.946], [-1.672, 7.69, -14.905], [-3.966, 3.387, -14.939], [1.503, 7.119, -14.83], [2.568, 5.256, -14.884], [-0.436, 5.886, -14.902], [-3.523, 6.403, -14.885], [-4.792, 8.349, -14.765], [-9.473, 7.9, -14.724], [0.779, 3.984, -14.78], [-8.445, 5.958, -14.648], [-8.013, 9.499, -14.486], [-5.325, 5.118, -14.296], [-2.249, 4.582, -14.256], [-7.82, 4.822, -12.233], [-1.957, 8.546, -12.101], [-0.222, 4.25, -12.123], [-2.248, 2.477, -12.049], [-5.76, 8.399, -12.039], [-3.906, 4.638, -12.061], [-10.076, 8.634, -11.83], [-7.907, 9.941, -11.941], [-10.034, 6.924, -10.027], [-7.914, 5.768, -10.075], [-1.954, 7.096, -10.003], [-0.07, 5.62, -10.068], [-5.922, 7.075, -9.916], [1.947, 6.881, -9.945], [-3.938, 5.788, -9.992], [-8.038, 11.337, -9.987], [-10.039, 8.54, -8.023], [-2.028, 2.823, -8.008], [-1.972, 8.604, -7.98], [-5.961, 8.621, -7.955], [-7.971, 4.454, -8.041], [-0.035, 4.374, -8.024], [-3.97, 4.429, -8.017], [-8.02, 10.083, -7.979], [-8.004, 5.714, -6.003], [-6.003, 7.021, -6.003], [-4.002, 5.714, -6.003], [-2.001, 7.021, -6.003], [4.002, 5.714, -6.003], [-10.005, 7.021, -6.003], [0.0, 5.714, -6.003], [-2.001, 1.308, -6.003], [-8.004, 4.406, -4.002], [-6.003, 8.57, -4.002], [-4.002, 4.406, -4.002], [-6.003, 2.857, -4.002], [-8.004, 10.119, -4.002], [2.001, 2.857, -4.002], [0.0, 4.406, -4.002], [-2.001, 2.857, -4.002], [-8.004, 5.714, -2.001], [-6.003, 7.021, -2.001], [-4.002, 5.714, -2.001], [-2.001, 7.021, -2.001], [4.002, 5.714, -2.001], [-10.005, 7.021, -2.001], [0.0, 5.714, -2.001], [-2.001, 1.308, -2.001], [-8.004, 4.406, 0.0], [-6.003, 8.57, 0.0], [-4.002, 4.406, 0.0], [-6.003, 2.857, 0.0], [-8.004, 10.119, 0.0], [2.001, 2.857, 0.0], [0.0, 4.406, 0.0], [-2.001, 2.857, 0.0], [-8.004, 5.714, 2.001], [-6.003, 7.021, 2.001], [-4.002, 5.714, 2.001], [-2.001, 7.021, 2.001], [4.002, 5.714, 2.001], [-10.005, 7.021, 2.001], [0.0, 5.714, 2.001], [-2.001, 1.308, 2.001], [-8.004, 4.406, 4.002], [-6.003, 8.57, 4.002], [-4.002, 4.406, 4.002], [-6.003, 2.857, 4.002], [-8.004, 10.119, 4.002], [2.001, 2.857, 4.002], [0.0, 4.406, 4.002], [-2.001, 2.857, 4.002], [-8.004, 5.714, 6.003], [-6.003, 7.021, 6.003], [-4.002, 5.714, 6.003], [-2.001, 7.021, 6.003], [4.002, 5.714, 6.003], [-10.005, 7.021, 6.003], [0.0, 5.714, 6.003], [-2.001, 1.308, 6.003], [0.006, 4.397, 7.932], [-4.04, 4.372, 7.999], [-8.01, 10.136, 8.015], [-7.994, 4.466, 8.07], [-2.01, 2.861, 8.014], [-5.982, 8.618, 7.979], [-10.012, 8.559, 7.998], [-2.03, 8.524, 8.051], [0.145, 5.457, 10.067], [-7.996, 11.506, 9.983], [-1.958, 6.789, 9.956], [-4.049, 5.638, 10.027], [-8.036, 5.872, 10.072], [-5.974, 7.084, 9.979], [-2.008, 1.334, 10.059], [-10.061, 7.178, 10.114], [1.383, 3.496, 11.728], [-2.182, 8.246, 11.949], [-4.201, 4.291, 12.025], [-6.03, 8.58, 12.03], [-8.149, 10.288, 12.11], [-8.086, 4.695, 12.125], [-1.682, 2.983, 12.001], [-5.994, 4.65, 14.037], [-8.506, 8.403, 14.135], [-0.787, 5.455, 14.274], [3.819, 5.756, 14.556], [-3.039, 4.103, 14.556], [0.407, 3.261, 14.598], [-8.985, 5.202, 14.667], [-10.257, 7.03, 14.777], [-4.244, 5.936, 14.799], [-7.256, 6.494, 14.826], [-1.218, 1.872, 14.797], [-2.387, 7.336, 14.78], [-5.477, 7.729, 14.834], [-3.716, 9.133, 14.894], [-6.801, 9.638, 14.915], [2.355, 4.264, 14.931], [-4.805, 3.054, 14.891], [-1.484, 2.026, 16.823], [-0.974, 5.269, 16.902], [-10.33, 7.134, 16.991], [2.093, 4.593, 16.968], [-4.558, 2.721, 16.962], [-2.767, 3.977, 16.906], [0.328, 3.302, 16.958], [-4.131, 5.875, 17.025], [-7.248, 6.492, 17.043], [-9.032, 5.226, 16.997], [-6.827, 9.657, 17.047], [3.885, 5.862, 16.996], [-3.668, 9.078, 17.059], [-2.346, 7.178, 16.979], [-5.473, 7.788, 17.023], [-8.563, 8.369, 17.133], [0.788, 6.514, 17.134], [-5.922, 4.636, 17.126], [-10.354, 7.134, 19.285], [-6.804, 9.683, 19.326], [-7.242, 6.502, 19.306], [-1.454, 2.072, 19.222], [2.096, 4.59, 19.277], [-4.558, 2.702, 19.302], [-0.992, 5.234, 19.284], [-3.673, 9.052, 19.346], [-4.115, 5.862, 19.302], [0.778, 6.51, 19.335], [0.32, 3.323, 19.296], [3.87, 5.871, 19.346], [-2.328, 7.14, 19.245], [-2.782, 3.981, 19.274], [-5.453, 7.77, 19.304], [-5.892, 4.593, 19.332], [-8.585, 8.41, 19.372], [-9.024, 5.241, 19.331], [3.891, 5.863, 21.638], [-8.572, 8.399, 21.645], [-9.03, 5.242, 21.592], [0.772, 6.512, 21.613], [0.334, 3.339, 21.636], [-2.334, 7.129, 21.531], [-2.782, 3.975, 21.559], [-5.459, 7.762, 21.582], [-5.888, 4.608, 21.576], [-0.989, 5.213, 21.612], [-1.434, 2.065, 21.555], [2.098, 4.616, 21.592], [-4.125, 5.885, 21.549], [-4.552, 2.694, 21.598], [-7.238, 6.5, 21.56], [-3.674, 9.046, 21.624], [-10.368, 7.159, 21.574], [-6.795, 9.66, 21.59]]}}], "notes_on_the_results": {"notes": ["in cell 3 the two interfaces together are rich in the semiconductor's anions, as the search could choose among a face's endings and add atoms; a real contact with fewer to draw on could have another barrier", "the search could add or remove atoms at the chemical potentials given, as if from a reservoir, and the interface energy includes what that gained; had the two crystals been their only source, with pure elements left over or the alloy's proportions shifted, the same cells would give 1.68 J/m², or less if those elements reacted in turn"]}, "run_times": ["structure search with the learned potential PET-MAD, 6 runs (96 to 226 atoms): 636 to 1,304 s each on 16 vCPUs (AMD EPYC).", "r²SCAN relaxation in our DFT code, 4 runs (96 to 224 atoms): 109 to 745 s each on 16 vCPUs (AMD EPYC, Intel Xeon).", "r²SCAN single point in our DFT code (212 atoms): 791 s on 60 vCPUs (AMD EPYC).", "r²SCAN single point in our DFT code (224 atoms): 237 s on 60 vCPUs (AMD EPYC).", "r²SCAN single point in our DFT code, 2 runs (96 to 209 atoms): 397 to 414 s each on 16 vCPUs (AMD EPYC, Intel Xeon)."]}